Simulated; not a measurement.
{"material": "amorphous B₀.₇Al₀.₃O₁.₅ on monolayer WS₂", "family": "amorphous insulators on monolayer channels", "design": {"channel": "WS2", "host": "B", "guest": "Al", "share": 0.3, "nitrogen": 0}, "what": "one periodic stack of amorphous B₀.₇Al₀.₃O₁.₅ and monolayer WS₂, with two interfaces", "formula": "Al17W12B39H8O88S24", "method": "A stack is periodic, with one perfect trigonal prismatic sheet of 12 formula units between the two faces of a film of the insulator. The film was melted and quenched alone by the learned potential PET-MAD, with every mass set to 25 u, and four hydrogens on each face, which extra anions balance (two H₂O in an oxide). Restraints kept it within 21 Å, the anions apart, and each hydrogen on an anion near its face. That potential, with D3's dispersion, laid the sheet on the film and set the stack's height. Then r²SCAN+rVV10 relaxed its atoms for up to about eight steps at Γ, and r²SCAN at one other k-point lined up the sheet and the film's middle by the potentials at their atoms. The insulator's edges are medians over 6 cells of the glass alone, which PET-MAD quenched and r²SCAN relaxed. They are from PBE0 with 1/ε∞ of exact exchange, in one snapshot of PET-MAD's zero-point and 300 K vibrations. The sheet is cut from the 2H crystal, as r²SCAN+rVV10 relaxes that. Its edges are the free sheet's in HSE06, each moved as spin–orbit coupling moves r²SCAN's. The code is our DFT code, but for the crystal, the spin–orbit shifts and the glass's ε∞, which are VASP's.", "check_against_measurements": {"summary": "This method failed its check, against 20 barriers for holes by photoemission on MoS₂ and WS₂ of one or more layers. A change of insulator was 1.31 eV off (root mean square), where 0.5 was allowed and predicting no change gives 1.28. The values were 1.0 eV off, and the worst, one each of TiO₂ and ZnO, 2.5 eV. Three changes of channel on silica were 0.95 eV off, against 0.57. Six conduction edges by internal photoemission were from 0.4 eV too low to 1.4 eV too high. These figures are from before hydrogen was tethered to the anions in the melt. The channel's gap, which the barrier for electrons subtracts, is unchecked, as are the density, the permittivity and the bonds.", "properties": {}}, "caveats": ["The barriers rest on the dipoles of the film's faces, which the potential and the assumed amount of hydrogen set, and the standard errors leave that out. The potential feels no long-range field, and nothing keeps a film unpolarised. So a stack's barriers are for the film's middle, between faces whose own can differ by 2 eV. An insulator that is grown on a sheet may meet it quite differently, and its screening of the sheet's gap isn't included.", "A stack has a gap if r²SCAN gives it over 0.3 eV at its one k-point. The others are averaged in, and the mean is unsound if they are the majority.", "By our own rule, a cell is partly crystallised if its cations' strongest Bragg peak is over half a perfect crystal's. Glassy ones have 0.15 to 0.4 of it, and some lie between.", "The hybrid's gaps of these glasses can miss those of real films by about 2 eV either way. Silica's is 9.9 eV against a measured 8.9 (Afanas'ev and Stesmans, 2000).", "The quick quench leaves defects in some films, such as molecules of water, or silicon with under four anions."], "this_stack": {"electron_barrier_ev": 2.055, "hole_barrier_ev": 5.1, "r2scan_gap_at_one_k_point_ev": 2.508}, "mean_of_all_stacks": {"electron_barrier_ev": 2.328, "hole_barrier_ev": 4.826, "percent_with_a_gap": 100.0}, "partly_crystallised": false, "strongest_bragg_peak_of_the_cations": 0.172, "closest_pair_across_without_hydrogen": {"atoms": "S–O", "angstrom": 3.21}, "hydrogens_on_no_anion": 0, "oxygens_with_two_or_more_hydrogens": 0, "quench_ps": 14.7, "structure_from_learned_potential": {"lattice_angstrom": [[10.97, 0.0, 0.0], [-5.485, 9.5, 0.0], [0.0, 0.0, 27.804]], "sites_fractional": [["W", 0.1846, 0.6786, 0.0563], ["S", 0.8509, 0.3448, 0.0001], ["S", 0.8506, 0.3452, 0.1124], ["W", 0.3508, 0.0115, 0.0563], ["S", 0.0181, 0.6786, 0.0], ["S", 0.0175, 0.6782, 0.1124], ["W", 0.1837, 0.1779, 0.0562], ["S", 0.8512, 0.8452, 0.0002], ["S", 0.8505, 0.8447, 0.1123], ["W", 0.3507, 0.5118, 0.056], ["S", 0.017, 0.1781, 0.0001], ["S", 0.0178, 0.1787, 0.1125], ["W", 0.5179, 0.8454, 0.0564], ["S", 0.1839, 0.5117, 0.0001], ["S", 0.1846, 0.5116, 0.1124], ["W", 0.5176, 0.3444, 0.0557], ["S", 0.1844, 0.0119, 0.0001], ["S", 0.1845, 0.0125, 0.1126], ["W", 0.6844, 0.6785, 0.056], ["S", 0.3505, 0.3447, 0.9999], ["S", 0.3515, 0.3454, 0.1116], ["W", 0.8504, 0.0118, 0.0564], ["S", 0.5177, 0.6786, 0.0], ["S", 0.5176, 0.6777, 0.1123], ["W", 0.6842, 0.1781, 0.0562], ["S", 0.3515, 0.8452, 0.0002], ["S", 0.3512, 0.8455, 0.1126], ["W", 0.8519, 0.5116, 0.056], ["S", 0.5178, 0.1779, 0.9999], ["S", 0.5174, 0.1791, 0.1122], ["W", 0.0182, 0.8452, 0.0564], ["S", 0.6849, 0.5115, 0.9998], ["S", 0.6847, 0.5115, 0.1114], ["W", 0.0173, 0.3449, 0.0563], ["S", 0.6842, 0.0119, 0.0001], ["S", 0.6842, 0.0127, 0.1128], ["O", 0.3701, 0.8048, 0.4642], ["O", 0.3377, 0.3382, 0.6057], ["O", 0.1538, 0.8193, 0.4698], ["B", 0.8257, 0.2518, 0.7284], ["B", 0.2693, 0.0334, 0.308], ["O", 0.5269, 0.0903, 0.6662], ["B", 0.8482, 0.9034, 0.7663], ["O", 0.1404, 0.1417, 0.5408], ["O", 0.744, 0.5446, 0.4733], ["O", 0.8536, 0.3744, 0.7078], ["B", 0.6381, 0.107, 0.2286], ["O", 0.7999, 0.4097, 0.5995], ["O", 0.6196, 0.9088, 0.6181], ["B", 0.7563, 0.6821, 0.4607], ["O", 0.2331, 0.5594, 0.5489], ["Al", 0.9301, 0.6342, 0.4052], ["O", 0.7809, 0.5755, 0.6849], ["Al", 0.853, 0.7713, 0.671], ["O", 0.0638, 0.3347, 0.5761], ["O", 0.8654, 0.5289, 0.2173], ["O", 0.9682, 0.2898, 0.4096], ["Al", 0.2107, 0.1473, 0.598], ["Al", 0.3971, 0.7538, 0.4008], ["B", 0.4751, 0.8325, 0.6078], ["B", 0.4298, 0.3705, 0.2182], ["O", 0.6457, 0.0882, 0.4708], ["B", 0.4397, 0.165, 0.4896], ["O", 0.6095, 0.9872, 0.2401], ["B", 0.8929, 0.3587, 0.4162], ["O", 0.5235, 0.2068, 0.4476], ["Al", 0.05, 0.9001, 0.4683], ["B", 0.4124, 0.4892, 0.7382], ["O", 0.6724, 0.233, 0.2164], ["B", 0.5596, 0.5663, 0.5351], ["O", 0.5109, 0.3222, 0.8191], ["Al", 0.7021, 0.3984, 0.2335], ["O", 0.8446, 0.9451, 0.649], ["O", 0.112, 0.4871, 0.3034], ["B", 0.6398, 0.1947, 0.4446], ["B", 0.5123, 0.585, 0.4481], ["O", 0.1584, 0.0728, 0.4468], ["O", 0.5622, 0.4099, 0.6464], ["O", 0.7034, 0.2103, 0.9003], ["O", 0.411, 0.3621, 0.732], ["B", 0.0878, 0.0746, 0.7981], ["O", 0.2527, 0.9022, 0.3174], ["O", 0.6899, 0.1381, 0.7298], ["O", 0.3018, 0.3198, 0.2223], ["O", 0.5707, 0.8683, 0.3908], ["O", 0.6364, 0.8899, 0.5076], ["O", 0.2238, 0.1216, 0.789], ["O", 0.1834, 0.4528, 0.6765], ["B", 0.9392, 0.1608, 0.3931], ["B", 0.9929, 0.0445, 0.5323], ["O", 0.228, 0.7704, 0.7954], ["B", 0.6262, 0.8975, 0.7756], ["O", 0.3975, 0.5751, 0.4206], ["O", 0.4908, 0.1719, 0.7389], ["O", 0.4855, 0.5259, 0.4931], ["B", 0.216, 0.5274, 0.7175], ["O", 0.1829, 0.3651, 0.4984], ["O", 0.0627, 0.7497, 0.3677], ["O", 0.574, 0.8182, 0.7349], ["B", 0.7244, 0.3009, 0.8708], ["O", 0.6498, 0.7382, 0.6641], ["O", 0.3806, 0.167, 0.6279], ["O", 0.8991, 0.1926, 0.6326], ["O", 0.9954, 0.903, 0.5292], ["O", 0.9325, 0.0602, 0.49], ["O", 0.7841, 0.7948, 0.7323], ["Al", 0.09, 0.3201, 0.6394], ["O", 0.9937, 0.6424, 0.7687], ["O", 0.897, 0.759, 0.4385], ["O", 0.7643, 0.9445, 0.7895], ["O", 0.4139, 0.0467, 0.5129], ["O", 0.7771, 0.5496, 0.3678], ["B", 0.6333, 0.7415, 0.7169], ["O", 0.2973, 0.8642, 0.3982], ["O", 0.5702, 0.6834, 0.5583], ["O", 0.0267, 0.1305, 0.3719], ["O", 0.7505, 0.3967, 0.8378], ["O", 0.1284, 0.9592, 0.6128], ["Al", 0.1882, 0.154, 0.3888], ["O", 0.7469, 0.2807, 0.4148], ["B", 0.6536, 0.7817, 0.5236], ["O", 0.1605, 0.6082, 0.7285], ["O", 0.0299, 0.835, 0.6851], ["B", 0.4331, 0.3155, 0.6265], ["O", 0.6339, 0.4994, 0.5518], ["O", 0.5373, 0.9198, 0.8031], ["B", 0.1431, 0.916, 0.6593], ["B", 0.5697, 0.1326, 0.713], ["B", 0.1303, 0.6757, 0.7653], ["O", 0.0407, 0.1323, 0.8318], ["B", 0.7823, 0.3333, 0.5595], ["B", 0.6987, 0.4642, 0.5121], ["O", 0.6949, 0.4528, 0.7624], ["O", 0.2346, 0.4291, 0.359], ["O", 0.9124, 0.0681, 0.5732], ["Al", 0.7707, 0.0289, 0.4709], ["B", 0.9356, 0.0789, 0.6266], ["B", 0.2655, 0.8335, 0.4471], ["O", 0.107, 0.7191, 0.578], ["Al", 0.0158, 0.8059, 0.5769], ["O", 0.2886, 0.6658, 0.3527], ["O", 0.7285, 0.0174, 0.3274], ["O", 0.7489, 0.756, 0.5024], ["O", 0.8185, 0.2306, 0.5528], ["O", 0.933, 0.2414, 0.7494], ["O", 0.3919, 0.2498, 0.5051], ["O", 0.0849, 0.1531, 0.6403], ["B", 0.2129, 0.5319, 0.3379], ["O", 0.4287, 0.8567, 0.5637], ["B", 0.1652, 0.424, 0.5373], ["Al", 0.8678, 0.5246, 0.7314], ["O", 0.68, 0.3868, 0.2975], ["O", 0.8012, 0.0425, 0.4067], ["Al", 0.3928, 0.2229, 0.7733], ["O", 0.5538, 0.5913, 0.73], ["Al", 0.2522, 0.7012, 0.5811], ["O", 0.724, 0.3565, 0.5188], ["Al", 0.6006, 0.4617, 0.7098], ["Al", 0.4922, 0.9421, 0.5068], ["O", 0.8499, 0.7093, 0.6081], ["B", 0.6457, 0.3894, 0.807], ["O", 0.292, 0.3215, 0.4201], ["O", 0.9613, 0.4989, 0.4216], ["B", 0.1988, 0.8339, 0.3594], ["Al", 0.2362, 0.2402, 0.4853], ["O", 0.3668, 0.7352, 0.6331], ["O", 0.5638, 0.4229, 0.2139], ["O", 0.2782, 0.9589, 0.6744], ["O", 0.3117, 0.5179, 0.7489], ["B", 0.3963, 0.0692, 0.6568], ["B", 0.9158, 0.2133, 0.5787], ["B", 0.6903, 0.9682, 0.3719], ["B", 0.6976, 0.8683, 0.642], ["Al", 0.739, 0.5224, 0.6157], ["O", 0.2691, 0.1147, 0.3449], ["B", 0.303, 0.4401, 0.4001], ["O", 0.6403, 0.6567, 0.4288], ["O", 0.9869, 0.9623, 0.7718], ["O", 0.2863, 0.0723, 0.261], ["B", 0.7289, 0.4664, 0.3332], ["H", 0.6654, 0.9809, 0.2996], ["H", 0.8892, 0.6214, 0.2071], ["H", 0.2778, 0.1547, 0.2544], ["H", 0.1047, 0.5633, 0.2894], ["H", 0.9028, 0.1613, 0.7704], ["H", 0.5802, 0.9768, 0.8311], ["H", 0.117, 0.2132, 0.847], ["H", 0.324, 0.7926, 0.7905]]}, "structure_after_r2scan": {"lattice_angstrom": [[10.97, 0.0, 0.0], [-5.485, 9.5, 0.0], [0.0, 0.0, 27.804]], "sites_fractional": [["W", 0.1966, 0.6813, 0.0421], ["S", 0.8629, 0.3474, 0.9855], ["S", 0.8629, 0.3479, 0.0984], ["W", 0.3631, 0.0147, 0.0421], ["S", 0.0302, 0.6816, 0.9856], ["S", 0.0295, 0.6811, 0.0984], ["W", 0.1964, 0.1813, 0.0421], ["S", 0.8631, 0.8483, 0.9856], ["S", 0.8629, 0.8476, 0.0985], ["W", 0.3631, 0.5146, 0.0421], ["S", 0.0296, 0.1811, 0.9857], ["S", 0.0299, 0.1815, 0.0987], ["W", 0.5297, 0.8479, 0.0424], ["S", 0.1964, 0.5146, 0.9857], ["S", 0.1964, 0.5145, 0.0986], ["W", 0.5299, 0.3479, 0.0419], ["S", 0.1965, 0.0148, 0.9856], ["S", 0.1964, 0.0147, 0.0986], ["W", 0.6965, 0.6814, 0.0419], ["S", 0.3629, 0.3479, 0.9856], ["S", 0.3635, 0.348, 0.0984], ["W", 0.863, 0.0147, 0.0423], ["S", 0.5296, 0.6815, 0.9857], ["S", 0.5299, 0.6809, 0.0986], ["W", 0.6961, 0.181, 0.0421], ["S", 0.3634, 0.848, 0.9857], ["S", 0.3629, 0.8481, 0.0987], ["W", 0.8633, 0.5145, 0.0418], ["S", 0.5297, 0.1811, 0.9855], ["S", 0.5295, 0.1815, 0.0985], ["W", 0.0298, 0.8481, 0.042], ["S", 0.6965, 0.5146, 0.9854], ["S", 0.6971, 0.5148, 0.0981], ["W", 0.0298, 0.3479, 0.0421], ["S", 0.6962, 0.0139, 0.986], ["S", 0.6963, 0.0148, 0.0988], ["O", 0.3662, 0.8081, 0.4719], ["O", 0.3086, 0.333, 0.6147], ["O", 0.1526, 0.8279, 0.474], ["B", 0.8209, 0.2501, 0.7339], ["B", 0.2899, 0.0549, 0.3122], ["O", 0.5207, 0.0924, 0.6656], ["B", 0.8517, 0.9026, 0.7687], ["O", 0.1259, 0.1294, 0.5426], ["O", 0.762, 0.5726, 0.4886], ["O", 0.8477, 0.3753, 0.7164], ["B", 0.6039, 0.0896, 0.2356], ["O", 0.7811, 0.4004, 0.6099], ["O", 0.6059, 0.9023, 0.6248], ["B", 0.7528, 0.6804, 0.4602], ["O", 0.2362, 0.5577, 0.5526], ["Al", 0.9362, 0.655, 0.3953], ["O", 0.7679, 0.5658, 0.6901], ["Al", 0.8448, 0.7662, 0.6743], ["O", 0.0704, 0.3324, 0.5805], ["O", 0.8559, 0.5127, 0.2205], ["O", 0.9582, 0.3049, 0.4074], ["Al", 0.2018, 0.1291, 0.5974], ["Al", 0.398, 0.7558, 0.4092], ["B", 0.4616, 0.8262, 0.614], ["B", 0.4283, 0.3698, 0.2137], ["O", 0.64, 0.0963, 0.4764], ["B", 0.4335, 0.1704, 0.4995], ["O", 0.5674, 0.9742, 0.2542], ["B", 0.8831, 0.3736, 0.416], ["O", 0.521, 0.2221, 0.4589], ["Al", 0.0376, 0.895, 0.4701], ["B", 0.4102, 0.4913, 0.7464], ["O", 0.6474, 0.2107, 0.2164], ["B", 0.561, 0.5675, 0.5397], ["O", 0.5174, 0.2982, 0.8238], ["Al", 0.6865, 0.3828, 0.2279], ["O", 0.835, 0.9388, 0.6527], ["O", 0.1147, 0.4981, 0.3088], ["B", 0.6355, 0.2067, 0.4528], ["B", 0.5091, 0.5682, 0.4508], ["O", 0.1439, 0.0695, 0.4491], ["O", 0.5403, 0.411, 0.653], ["O", 0.6961, 0.1407, 0.8801], ["O", 0.4009, 0.3608, 0.7434], ["B", 0.0945, 0.0574, 0.8021], ["O", 0.2917, 0.9329, 0.3238], ["O", 0.684, 0.1358, 0.7286], ["O", 0.3067, 0.3282, 0.2268], ["O", 0.5748, 0.8632, 0.4018], ["O", 0.633, 0.9059, 0.5173], ["O", 0.2294, 0.1005, 0.791], ["O", 0.1889, 0.4366, 0.6836], ["B", 0.9303, 0.1733, 0.3953], ["B", 0.9767, 0.0416, 0.5357], ["O", 0.2387, 0.7784, 0.791], ["B", 0.6316, 0.8996, 0.7805], ["O", 0.396, 0.5708, 0.4262], ["O", 0.5122, 0.2152, 0.7323], ["O", 0.4874, 0.5267, 0.4981], ["B", 0.2146, 0.5203, 0.7219], ["O", 0.1771, 0.3625, 0.5013], ["O", 0.0836, 0.7868, 0.3687], ["O", 0.5733, 0.8139, 0.7414], ["B", 0.7269, 0.2537, 0.8618], ["O", 0.6417, 0.7323, 0.6689], ["O", 0.3737, 0.171, 0.6276], ["O", 0.915, 0.1964, 0.6392], ["O", 0.9716, 0.8882, 0.5306], ["O", 0.9228, 0.0678, 0.4943], ["O", 0.7823, 0.7903, 0.7362], ["Al", 0.1271, 0.3146, 0.6404], ["O", 0.0001, 0.6527, 0.7696], ["O", 0.8907, 0.7572, 0.4359], ["O", 0.7728, 0.949, 0.7918], ["O", 0.4131, 0.0536, 0.5227], ["O", 0.7997, 0.5802, 0.3516], ["B", 0.6298, 0.7355, 0.7224], ["O", 0.309, 0.8785, 0.4051], ["O", 0.5931, 0.6952, 0.5588], ["O", 0.0175, 0.1397, 0.3753], ["O", 0.7586, 0.3692, 0.8378], ["O", 0.1268, 0.9436, 0.6111], ["Al", 0.1751, 0.154, 0.3912], ["O", 0.739, 0.2963, 0.4227], ["B", 0.6528, 0.7928, 0.5221], ["O", 0.1512, 0.5965, 0.7291], ["O", 0.0239, 0.8311, 0.6853], ["B", 0.4138, 0.3169, 0.6324], ["O", 0.6217, 0.4913, 0.5599], ["O", 0.5503, 0.9295, 0.8088], ["B", 0.137, 0.9107, 0.6595], ["B", 0.576, 0.1476, 0.7099], ["B", 0.134, 0.6783, 0.7641], ["O", 0.0513, 0.1043, 0.8402], ["B", 0.7808, 0.3362, 0.5686], ["B", 0.7061, 0.475, 0.522], ["O", 0.6984, 0.4636, 0.7719], ["O", 0.2317, 0.4328, 0.3639], ["O", 0.9042, 0.0643, 0.5779], ["Al", 0.7596, 0.0291, 0.4746], ["B", 0.933, 0.0739, 0.6311], ["B", 0.2659, 0.8413, 0.4529], ["O", 0.0887, 0.7, 0.5786], ["Al", 0.0005, 0.7911, 0.5774], ["O", 0.2854, 0.6702, 0.3622], ["O", 0.7022, 0.0219, 0.3341], ["O", 0.7315, 0.7837, 0.4868], ["O", 0.8216, 0.238, 0.5623], ["O", 0.9214, 0.2352, 0.7575], ["O", 0.3732, 0.2449, 0.515], ["O", 0.0816, 0.1305, 0.6428], ["B", 0.2117, 0.5388, 0.3442], ["O", 0.4157, 0.8539, 0.5703], ["B", 0.1646, 0.4219, 0.5411], ["Al", 0.8638, 0.5276, 0.7375], ["O", 0.661, 0.3877, 0.2923], ["O", 0.7951, 0.0561, 0.4109], ["Al", 0.3959, 0.2179, 0.7775], ["O", 0.5515, 0.5859, 0.7353], ["Al", 0.2404, 0.6937, 0.5847], ["O", 0.7351, 0.3694, 0.5264], ["Al", 0.5895, 0.443, 0.7182], ["Al", 0.4875, 0.9466, 0.5147], ["O", 0.8395, 0.7009, 0.6122], ["B", 0.6523, 0.3768, 0.812], ["O", 0.2847, 0.3183, 0.4241], ["O", 0.9516, 0.5148, 0.4158], ["B", 0.2228, 0.8614, 0.3638], ["Al", 0.2224, 0.2331, 0.488], ["O", 0.3517, 0.7253, 0.638], ["O", 0.5565, 0.4096, 0.2019], ["O", 0.2736, 0.9665, 0.6765], ["O", 0.313, 0.5263, 0.7559], ["B", 0.3906, 0.0734, 0.6573], ["B", 0.9202, 0.2187, 0.5867], ["B", 0.6803, 0.972, 0.3785], ["B", 0.6875, 0.8624, 0.6469], ["Al", 0.7233, 0.5168, 0.6234], ["O", 0.2595, 0.1208, 0.3476], ["B", 0.2992, 0.4396, 0.4046], ["O", 0.6311, 0.6124, 0.428], ["O", 0.9908, 0.9591, 0.7722], ["O", 0.3204, 0.1018, 0.2663], ["B", 0.7318, 0.4841, 0.3218], ["H", 0.6354, 0.9831, 0.3064], ["H", 0.8961, 0.579, 0.1948], ["H", 0.299, 0.1761, 0.2588], ["H", 0.1086, 0.5747, 0.2943], ["H", 0.8858, 0.1484, 0.7755], ["H", 0.601, 0.9901, 0.836], ["H", 0.127, 0.1711, 0.8601], ["H", 0.3319, 0.792, 0.787]]}, "definitions": "The barrier for holes is the channel's valence edge less the insulator's, and that for electrons is the insulator's conduction edge less the channel's. By our own rule, the glass's valence edge passes over one filled level for every 20 anions, which in oxides usually puts it 0.2 to 0.7 eV under the highest, and with nitrogen can put it further. Its conduction edge passes over up to as many empty levels that are spread over fewer than ten atoms.", "run_times": ["r²SCAN and HSE06 on the channel in our DFT code, 2 runs (3 to 12 atoms): 22 to 28 s each on 16 vCPUs (AMD EPYC, Intel Xeon).", "melt, quench and vibrations of the glass with PET-MAD, 6 runs (125 atoms): 2,327 to 3,425 s each on 4 vCPUs (AMD EPYC).", "r²SCAN relaxation of the glass in our DFT code, 6 runs (125 atoms): 206 to 721 s each on 16 vCPUs (AMD EPYC, Intel Xeon).", "levels of the glass in our DFT code, once with HSE06 and twice with dielectric-dependent PBE0, 6 runs (125 atoms): 221 to 334 s each on 16 vCPUs (AMD EPYC).", "melt and quench of the film with PET-MAD, 16 runs (152 atoms): 1,236 to 3,386 s each on 4 vCPUs (AMD EPYC, Intel Xeon).", "relaxation of the sheet on the film with PET-MAD and D3, 16 runs (188 atoms): 321 to 999 s each on 4 vCPUs (AMD EPYC, Intel Xeon).", "r²SCAN+rVV10 relaxation of the stack in our DFT code, 16 runs (188 atoms): 51 to 105 s each on 16 vCPUs (AMD EPYC)."]}